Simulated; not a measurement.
{"material": "amorphous Al oxynitride with 47% N", "nominal_atomic_percent": {"Al": 45.16, "N": 25.78, "O": 29.07}, "how_its_cells_were_made": "The learned potential PET-MAD-S 1.6 cooled 6 melts of about 103 atoms (starting temperature 3400 to 4100 K) at 76 to 90 K/ps, with its pressure corrected to DFT's, to 45% of their starting temperature, and then to 300 K in a few ps. VASP, in r²SCAN+rVV10 without spin, then relaxed each glass's atoms and volume at 0 K. Springs kept the hot anions from pairing. So fast a quench leaves more disorder than a real glass has, and the composition may really crystallise or unmix.", "cell": "Number 4 of 6. One cell's values scatter about the glass's.", "atoms_in_the_cell": {"Al": 47, "N": 27, "O": 30}, "structure": {"method": "A learned potential's quench, last relaxed in r²SCAN+rVV10 by our DFT code.", "cubic_cell_side_angstrom": 10.399, "positions_angstrom": {"Al": [[1.21, 1.32, 3.27], [7.15, 10.04, 5.62], [0.43, 0.12, 5.67], [3.73, 2.77, 10.38], [9.14, 5.23, 9.88], [4.11, 1.71, 2.93], [7.25, 10.0, 8.74], [6.02, 2.47, 5.21], [7.58, 6.34, 2.21], [6.44, 2.47, 9.16], [0.74, 7.11, 8.93], [4.74, 5.98, 2.69], [8.58, 1.42, 3.65], [3.44, 10.08, 5.3], [8.98, 2.42, 9.82], [1.24, 1.82, 8.15], [1.66, 9.49, 0.99], [4.32, 9.02, 2.4], [4.89, 0.2, 10.36], [5.08, 5.1, 5.63], [3.51, 6.13, 8.28], [7.55, 7.01, 5.23], [2.54, 4.42, 3.23], [9.14, 8.31, 7.03], [8.15, 4.24, 4.7], [5.33, 8.05, 10.1], [4.73, 0.63, 7.27], [9.87, 3.97, 2.1], [7.89, 4.49, 7.34], [6.87, 6.81, 8.3], [8.82, 2.1, 6.66], [5.84, 5.13, 10.08], [0.98, 2.07, 0.71], [7.47, 9.63, 1.34], [1.64, 7.53, 6.07], [6.43, 2.07, 1.86], [3.53, 3.5, 7.87], [9.78, 7.51, 1.35], [10.33, 6.04, 4.08], [9.65, 8.92, 4.14], [0.51, 4.61, 6.71], [4.87, 8.1, 5.11], [2.73, 9.12, 8.46], [2.71, 2.43, 5.53], [1.76, 6.69, 1.95], [1.34, 4.74, 10.3], [10.07, 9.9, 9.75]], "N": [[4.42, 2.2, 6.31], [0.88, 6.63, 0.33], [4.63, 1.61, 1.1], [8.11, 6.77, 6.95], [5.0, 3.61, 9.34], [7.91, 8.71, 4.65], [5.29, 9.76, 5.89], [0.19, 8.73, 5.87], [6.64, 4.15, 5.82], [8.36, 5.93, 3.94], [0.11, 1.34, 9.63], [5.8, 0.73, 8.8], [0.83, 5.08, 2.8], [7.49, 5.25, 9.11], [9.3, 3.87, 6.15], [10.1, 0.36, 3.98], [6.04, 5.73, 1.47], [5.63, 9.29, 1.1], [7.66, 1.42, 5.33], [2.6, 2.64, 3.66], [2.25, 7.45, 7.88], [8.03, 2.64, 8.23], [10.06, 3.79, 0.18], [0.96, 5.95, 5.56], [5.66, 2.48, 3.43], [5.07, 6.55, 9.11], [1.78, 3.2, 6.95]], "O": [[9.87, 8.38, 8.7], [3.08, 8.3, 5.25], [3.06, 10.29, 7.22], [7.6, 0.7, 2.32], [0.12, 7.62, 3.08], [0.13, 2.31, 2.23], [6.83, 8.36, 9.15], [8.1, 8.05, 1.76], [1.87, 0.69, 1.65], [3.91, 10.36, 3.5], [8.56, 3.25, 3.25], [5.77, 6.74, 5.62], [4.91, 7.67, 3.36], [7.36, 2.53, 0.37], [2.7, 8.35, 1.84], [8.94, 5.83, 1.21], [0.0, 5.5, 8.48], [10.31, 9.19, 1.01], [8.27, 10.24, 10.16], [2.24, 3.36, 0.75], [2.88, 1.99, 8.98], [3.98, 5.04, 6.97], [2.0, 0.72, 5.11], [2.59, 4.84, 9.07], [8.05, 9.78, 7.21], [10.35, 1.15, 6.98], [4.05, 9.2, 9.58], [4.12, 5.06, 4.13], [3.18, 5.65, 1.96], [1.54, 9.57, 9.63]]}}, "density": {"method": "The volume that VASP's r²SCAN+rVV10 gave after the learned potential's quench.", "known_error": "It was 4% from the measured density (root mean square) in 45 oxide glasses and dense films.", "g_per_cm3": 3.14}, "thermal_conductivity": {"method": "Calculated by the harmonic theory of Allen and Feldman, in r²SCAN+rVV10 without spin, by our plane-wave PAW DFT code. That relaxed the cell's atoms again at its volume, to 0.003 eV/Å, and found its force constants by perturbation theory, at 500 eV and Γ. They were interpolated to 4×4×4 wavevectors, with the long-ranged forces of the Born charges. A mode's diffusivity sums its couplings to the others by the heat flux, and we gave that sum's delta function a Gaussian's standard deviation of 1.6 meV, which is four spacings of the lower half of the modes. The modes have Bose–Einstein statistics, and the structure is frozen at every temperature. Anharmonicity, the long free paths of sound waves, any electrons' heat and a film's interfaces are left out.", "known_error": "It usually reads low, and it failed its check on films. For about 55 bulk oxide glasses at room temperature, it gave a median 0.8 of the measured value, and 0.65 to 1.1 for eight in ten. About a quarter of those were measured as diffusivities, which we multiplied by our own heat capacities. For 19 oxide and nitride films the median was 0.8 too, but that range was 0.5 to 1.6, and it predicted the changes between one laboratory's films no better than assuming none. In–Zn and In–Ga–Zn oxides read 0.45 to 0.75, and no oxide of Hf or Zr could be checked. Other temperatures are nearly unchecked, and the cold values can be much lower still, as Si₃N₄'s was at 100 K.", "cautions": ["Some of these results are doubtful; see the notes after them."], "at_300_k_w_per_m_k": 1.58, "along_x_y_and_z_at_300_k_w_per_m_k": [1.56, 1.63, 1.54], "by_temperature_w_per_m_k": {"100 K": 0.576, "150 K": 0.939, "200 K": 1.22, "250 K": 1.43, "300 K": 1.58, "400 K": 1.77, "500 K": 1.88, "600 K": 1.95}, "notes_on_the_results": {"cautions": ["In this cell, halving or doubling the Gaussian changes the value at 100 K by 11%."]}}, "dielectric_response": {"method": "Perturbation theory in r²SCAN+rVV10 by our DFT code, on a shifted 2×2×2 mesh, with the ions' part from the harmonic modes at Γ. One soft mode can dominate that part in a cell.", "known_error": "These weren't themselves checked against measurements. In 356 oxide cells both constants were a median 2% above those of a method in VASP, whose static constant erred by about 25% against measured oxides. That one was 1.6 to 1.8 times too high for five of nine films with much La or Zr, and only 0.4 to 0.6 of the four highest measured constants, those of Nb₂O₅, SrTa₂O₆, LaLuO₃ and a bismuth borate.", "electronic_dielectric_constant": 3.62, "static_dielectric_constant": 10.2, "mean_born_charges_e": {"Al": 2.67, "N": -2.35, "O": -2.06}}, "run_times": ["r²SCAN+rVV10 relaxation, perturbation theory with a field and Allen–Feldman sums in our DFT code (104 atoms): 402 s on 16 vCPUs (AMD EPYC)."]}